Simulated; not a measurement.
{"formula": "Cd2NiF6", "space_group": "P4_2/mnm", "property": "relaxed structure and formation energy", "method": {"name": "r²SCAN+U (U = 2.4 eV on Ni)", "program": "dft", "known_error": "On oxides and halides with a U in our tests, it missed measured formation enthalpies by 0.03 eV per atom and volumes by 1% on average. Its competing phases and elements may have used any of our builds. Put on one zero, their energies agreed within 0.13 meV per atom in nine of ten, but about one magnetic run in fifty ended in another state."}, "notes": ["A learned potential took the relaxation's first steps, and DFT finished it. No distortion of lower symmetry was looked for, except any that an order of spins or orbitals brings, so the crystal may be unstable against one.", "The hull is built from a list of measured and predicted phases of these elements, in the same method. Most of those were relaxed by a learned potential and then loosely by DFT, which in a few left the potential's cell as it was.", "The energies of the metals with a U, and of O₂, F₂ and Cl₂, each have a shift that is fitted to measured formation enthalpies.", "In our tests on fluorides of Cr and Co, the method favoured the metal's higher valence by about 0.2 eV per metal atom, which bears on the energy above the hull.", "A label such as F1 counts that element's sites, in the structure's order.", "The formation energy is relative to hcp Cd, Ni's fitted energy and F₂'s fitted energy.", "Our list of phases has no other structure of this formula, so none was compared.", "Its gap is called direct or indirect in the zone of the magnetic cell, which is twice as large as the crystal's primitive cell and folds its bands.", "In our tests on five chlorides and bromides, the gap in r²SCAN with a U was up to 1.5 eV too narrow. We have tested no fluoride, whose gap may be several eV too narrow.", "r²SCAN+U can choose the wrong magnetic order, or give one to a crystal that really has none."], "caution": "Some of these results are doubtful; see the notes after them.", "structure": {"cell": {"a": 4.965, "c": 10.058}, "sites": [["Cd", "4e", 0, 0, 0.3342], ["Ni", "2a", 0, 0, 0], ["F", "4f", 0.2868, 0.2868, 0], ["F", "8j", 0.3136, 0.3136, 0.347]], "relaxed_in": "r²SCAN+U (U = 2.4 eV on Ni)", "before_relaxation": {"source": "a calculated one from the Alexandria database", "space_group": "P4_2/mnm", "cell": {"a": 5.041, "c": 10.2}, "sites": [["Cd", "4e", 0, 0, 0.3342], ["Ni", "2a", 0, 0, 0], ["F", "4f", 0.2863, 0.2863, 0], ["F", "8j", 0.3143, 0.3143, 0.3473]]}}, "values": {"formation_energy_eV_per_atom": -2.402, "energy_above_hull_meV_per_atom": 41, "band_gap_eV": 3.47, "gap_is_direct": true, "least_direct_gap_eV": 3.47, "density_g_per_cm3": 5.32, "volume_Å3_per_atom": 13.77, "magnetic_order": "antiferromagnetic", "kind_of_order_is_decided_in_this_method": false, "net_moment_μB_per_formula_unit": 0.0, "dimensions_of_bonding": 3, "is_polar": false, "nearest_neighbours_Å": {"Ni–F": 2.01, "Cd–F": 2.21}, "neighbours": {"Cd": "6 F (2 at 2.21 and 4 at 2.24 Å) [CdF₆ octahedron, angles 71 to 102°]", "Ni": "6 F (2 at 2.01 and 4 at 2.02 Å) [NiF₆ octahedron, angles 81 to 99°]", "F1": "1 Ni at 2.01 Å and 2 Cd at 2.24 Å", "F2": "1 Ni at 2.02 Å and 2 Cd at 2.21 and 2.24 Å"}, "shortest_distances_of_other_pairs_Å": {"Cd–Cd": 3.33, "Cd–Ni": 3.36}, "lowest_mixture_of_other_formulas": [{"formula": "CdF2", "space_group": "Fm-3m", "share_of_atoms": 0.667, "formation_energy_eV_per_atom": -2.509, "structure_is_from": "the Materials Project"}, {"formula": "NiF2", "space_group": "P4_2/mnm", "share_of_atoms": 0.333, "formation_energy_eV_per_atom": -2.309, "structure_is_from": "the Materials Project"}], "energy_above_that_mixture_meV_per_atom": 41}, "notes_on_the_results": {"notes": ["The lowest orders that were compared lie within 1 meV per magnetic atom of each other, so in this method the crystal would order only below about 10 K, if at all, unless other pairs of spins couple more strongly.", "Through its 6 F, Cd shares edges with 1 Cd and 1 Ni, and corners with 4 Cd (Cd–F–Cd 122°) and 4 Ni. Through its 6 F, Ni shares edges with 2 Cd, and corners with 8 Cd.", "The relaxed crystal is itself among the listed phases, one from Alexandria.", "The magnetic order is undecided, since the lowest states are too close to rank with confidence.", "Occupations of the d shells' natural orbitals, out of 1 for each spin, with U = 2.4 eV on Ni: Ni, majority 1.00 × 5 and minority 1.00 × 3, 0.10 × 2."]}, "run_times": {"relaxation_and_ground_state": ["The learned potential PET-OMat, first guess at the structure, which DFT may not use (18 atoms): 8 s on 4 vCPUs (Intel Xeon).", "r²SCAN+U single point, 5 runs (18 atoms): from 10 s (75 k-points, light settings) to 23 s (75 k-points, spin-polarised, light settings) on 4 vCPUs (Intel Xeon), summing to 88 s.", "r²SCAN+U single point, 6 runs (spin-polarised): from 7 s (36 atoms, 32 k-points, light settings) to 68 s (36 atoms, 96 k-points) on 16 vCPUs, summing to 2.8 min.", "r²SCAN+U relaxation (18 atoms, 75 k-points, spin-polarised, 5 steps): 5 s on 16 vCPUs (AMD EPYC).", "r²SCAN+U single point with band energies, 2 runs (36 atoms, 96 k-points, spin-polarised): 87 s (bands at 4 k-points) and 2.8 min (bands at 58 k-points) on 16 vCPUs (Intel Xeon).", "Together these used 2.0 vCPU-hours."]}}